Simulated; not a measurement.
{"material": "amorphous SiO₂/largely crystalline HfO₂ with an oxide layer of 75% Sr and 25% La", "family": "dipole layers between amorphous silica and largely crystalline hafnia", "design": {"dopant": "La", "codopant": "Sr", "share": 75}, "added_cations_1e14_per_cm2": {"La": 1.81, "Sr": 5.44}, "method": "Learned potentials made this structure. NEP89 quenched the two films, and PET-MAD relaxed them, and then, with every mass set to 25 u, melted the middle of the stack at 5000 K, held it at 3200 K for 4.5 ps, cooled it to 1400 K in 9 ps and then to 100 K, and relaxed it. r²SCAN at 500 eV (PAW, Γ point, dipole correction) then relaxed it for up to 12 steps, towards 0.12 eV/Å. Atoms tagged 0 stayed where the potentials put them, and those tagged 2 moved as one body. The undoped stacks' and crystalline oxides' values were calculated beforehand in the DFT code, with the same PAW files. A threshold shift is the vacuum step of a blank, which is the same stack with a layer of HfO₂, less this stack's.", "check_against_measurements": "This method missed its check: for six elements, differences between mean shifts were 0.32 V off, where 0.25 was allowed and predicting no change gives 0.44. That supports a large change's direction, and not its size. The other quantities are unchecked. Measured with Sr alone, in other stacks: the most negative of five caps of unknown dose (Kirsch et al., Applied Physics Letters, 2008), whose shifts were 0.25 to 0.6 V in size (Sivasubramani et al., VLSI Symposium 2007).", "limits": "There is no silicon channel, gate metal or fixed charge, and the layer was put at the interface by hand. The potentials have no explicit long-range electrostatics. PET-MAD's energies favour large dipoles more than r²SCAN's do, so it probably exaggerates differences between layers. The slab's free faces can set its gap. The melt's height is fixed by an assumed volume for each oxide, which the added thickness mostly repeats.", "note": "This is one small glass. Its step scatters from glass to glass by 0.6 to 1.2 V, depending on the layer, so only the mean of many is a prediction. A state's shares are as the DFT code divides it among the atoms, and another division would give other shares.", "zero_of_the_shifts": "The blank only adds HfO₂ to HfO₂, which should shift nothing, yet its vacuum step lies 0.26 ± 0.05 V from that of the stack with no layer, for an unknown cause. So the zero of these shifts is unsure by about that much, and those from the blank were mostly more negative than the measured ones.", "threshold_shift_of_all_cells_V": {"mean": -1.017, "standard_error": 0.077, "cells": 128, "mean_from_the_stack_with_no_layer": -0.752}, "r2SCAN": {"vacuum_step_hafnia_less_silica_eV": -1.226, "slab_gap_eV": 3.687, "highest_filled_state_shares": {"O": 0.95, "Si": 0.0, "Hf": 0.04, "Sr": 0.01, "La": 0.0}, "lowest_empty_state_shares": {"O": 0.4, "Si": 0.0, "Hf": 0.6, "Sr": 0.0, "La": 0.0}, "threshold_shift_V": -0.4, "largest_force_left_eV_per_angstrom": 4.427, "dopants": {"La": {"effective_coordination_number": 6.17, "oxygen_bond_angstrom": 2.445, "share_of_its_oxygens_on_Si": 0.42, "share_of_its_oxygens_on_Hf": 0.58}, "Sr": {"effective_coordination_number": 5.86, "oxygen_bond_angstrom": 2.576, "share_of_its_oxygens_on_Si": 0.59, "share_of_its_oxygens_on_Hf": 0.48}}, "Si_O_Si_bridges": 42, "oxygens_on_one_Si": 13, "O_O_bonds": 0}, "structure_from_the_learned_potentials": {"cell_angstrom": [10.5, 10.5, 29.0], "elements": "O Si O O O O O O O O O O O Si Si Si O O Si Si O O O O Si Si O Si Si O Si O Si O O O O Si O Si Si O O O Si O O O O O Si O O O O O O O Si O Si O Si O O Si Si Si Si O O O O Hf O O O Hf O O O Hf O O Hf O O Hf Hf O O Hf O O O O Hf O O O O Hf Hf O Hf O Hf Hf O Hf O O O Hf O O Hf O O Hf O O O Hf Hf O Hf O O O O Hf Hf O O Hf O O O O O Hf O O Sr O O La Sr O O Sr O O Sr O O Sr La Sr O", "tags": "10011000111011110011001000001110011011000111110101101001111000011100110012112122211122112221111112212122222121121222112122112111221221122111222111111111111111111", "positions_angstrom": [[8.771, 8.517, 12.568], [8.002, 7.991, 6.093], [7.133, 3.147, 7.464], [7.832, 6.622, 9.57], [1.316, 4.71, 12.91], [8.863, 3.274, 5.556], [6.727, 7.056, 5.706], [1.797, 2.548, 8.543], [10.389, 6.673, 11.628], [3.954, 3.053, 14.217], [2.443, 0.046, 10.292], [3.029, 1.208, 6.629], [0.619, 9.267, 11.66], [9.138, 8.882, 14.134], [0.198, 1.189, 14.071], [4.724, 9.965, 12.348], [7.755, 9.486, 5.431], [6.931, 1.698, 5.207], [4.046, 2.499, 12.715], [10.306, 6.918, 16.082], [6.109, 5.636, 7.839], [7.339, 0.576, 7.567], [1.108, 1.018, 12.679], [2.779, 5.827, 8.445], [5.842, 5.8, 6.252], [6.678, 1.872, 8.334], [9.803, 2.257, 8.012], [6.895, 0.259, 6.009], [3.616, 9.539, 9.722], [9.994, 2.607, 14.154], [1.861, 4.241, 11.497], [10.271, 7.116, 8.224], [10.006, 3.238, 6.693], [2.906, 3.001, 11.65], [5.435, 2.82, 11.913], [5.298, 10.439, 6.011], [6.636, 4.463, 10.204], [6.759, 3.111, 11.063], [10.113, 4.796, 7.139], [2.876, 5.554, 6.845], [8.895, 7.682, 8.882], [6.979, 1.905, 9.91], [0.604, 3.673, 10.464], [4.857, 9.877, 10.699], [9.942, 8.15, 11.454], [1.049, 0.909, 15.419], [8.03, 8.326, 7.678], [2.721, 5.562, 10.952], [1.516, 6.285, 6.26], [3.964, 0.849, 12.842], [1.146, 0.252, 11.245], [4.183, 9.732, 8.177], [8.05, 2.931, 11.947], [0.881, 2.665, 6.044], [4.234, 6.1, 6.121], [9.242, 8.715, 10.066], [3.929, 8.671, 12.903], [3.011, 8.037, 9.861], [3.408, 6.463, 9.799], [3.01, 3.944, 6.651], [10.464, 6.344, 6.8], [6.355, 4.455, 5.437], [4.367, 0.51, 7.214], [9.57, 10.458, 13.972], [0.108, 1.098, 10.256], [6.414, 5.834, 9.398], [2.219, 2.569, 6.963], [7.271, 3.165, 5.851], [0.397, 2.443, 9.343], [5.043, 6.485, 9.996], [9.401, 7.14, 5.794], [5.075, 1.674, 8.117], [5.411, 8.785, 18.607], [9.281, 10.093, 23.365], [6.35, 5.755, 15.244], [0.025, 9.869, 19.238], [5.781, 8.629, 21.972], [9.308, 1.201, 19.3], [2.281, 0.852, 21.785], [2.282, 3.378, 21.973], [7.532, 0.886, 23.741], [7.222, 5.679, 16.967], [5.143, 6.416, 17.59], [9.272, 3.224, 18.431], [7.53, 7.511, 22.261], [4.029, 6.137, 23.733], [9.07, 5.825, 15.985], [2.242, 3.053, 19.15], [2.282, 10.094, 23.366], [4.032, 8.945, 23.793], [9.279, 0.847, 21.782], [5.828, 10.32, 19.813], [2.338, 9.256, 16.178], [9.548, 0.79, 17.326], [1.143, 6.047, 16.052], [7.572, 7.599, 20.257], [5.936, 3.106, 19.126], [4.031, 0.887, 23.736], [2.281, 8.627, 21.974], [4.028, 7.047, 20.252], [5.782, 6.103, 21.78], [2.203, 6.316, 19.652], [4.031, 2.262, 22.266], [9.281, 3.372, 21.977], [5.781, 4.846, 23.362], [7.528, 3.697, 23.791], [4.03, 7.513, 22.263], [0.763, 10.127, 17.126], [7.53, 8.945, 23.788], [3.897, 8.208, 16.942], [2.326, 2.966, 17.194], [0.532, 3.694, 23.791], [7.934, 10.045, 19.338], [5.782, 10.096, 23.365], [9.283, 8.624, 21.973], [0.528, 6.135, 23.741], [9.19, 8.13, 19.106], [9.466, 6.142, 18.709], [9.284, 6.096, 21.781], [2.113, 9.668, 19.876], [2.275, 6.101, 21.783], [4.032, 3.696, 23.791], [0.894, 4.633, 19.791], [9.328, 4.613, 19.797], [0.531, 7.507, 22.267], [3.806, 6.938, 15.368], [5.883, 6.883, 19.414], [3.945, 10.044, 20.332], [0.532, 8.944, 23.793], [7.53, 6.138, 23.733], [5.788, 1.183, 18.408], [2.281, 4.845, 23.365], [7.53, 2.259, 22.267], [6.968, 5.01, 19.291], [3.174, 4.88, 18.691], [0.532, 2.259, 22.265], [5.781, 3.379, 21.971], [2.47, 8.132, 18.567], [5.093, 9.391, 15.898], [0.538, 2.063, 20.113], [5.784, 0.853, 21.784], [9.281, 4.844, 23.365], [0.529, 0.884, 23.737], [10.174, 8.228, 17.141], [2.022, 7.081, 13.586], [10.317, 7.847, 14.621], [7.563, 2.28, 20.143], [3.988, 4.717, 16.246], [7.21, 10.006, 16.917], [7.862, 8.712, 15.03], [5.946, 3.78, 17.258], [3.505, 0.939, 15.652], [0.584, 7.594, 20.205], [7.539, 7.502, 17.748], [0.081, 3.54, 16.342], [4.087, 2.68, 20.013], [6.234, 9.952, 12.885], [9.451, 4.632, 12.833], [5.803, 7.808, 14.226], [8.075, 0.394, 11.708], [2.138, 0.491, 18.346]]}, "structure_after_r2SCAN": {"cell_angstrom": [10.5, 10.5, 29.0], "elements": "O Si O O O O O O O O O O O Si Si Si O O Si Si O O O O Si Si O Si Si O Si O Si O O O O Si O Si Si O O O Si O O O O O Si O O O O O O O Si O Si O Si O O Si Si Si Si O O O O Hf O O O Hf O O O Hf O O Hf O O Hf Hf O O Hf O O O O Hf O O O O Hf Hf O Hf O Hf Hf O Hf O O O Hf O O Hf O O Hf O O O Hf Hf O Hf O O O O Hf Hf O O Hf O O O O O Hf O O Sr O O La Sr O O Sr O O Sr O O Sr La Sr O", "tags": "10011000111011110011001000001110011011000111110101101001111000011100110012112122211122112221111112212122222121121222112122112111221221122111222111111111111111111", "positions_angstrom": [[9.157, 8.635, 12.552], [8.002, 7.991, 6.093], [7.133, 3.147, 7.464], [7.765, 6.724, 9.588], [1.208, 4.658, 12.928], [8.863, 3.274, 5.556], [6.727, 7.056, 5.706], [1.797, 2.548, 8.543], [10.238, 6.546, 11.367], [4.084, 3.136, 14.032], [2.582, 0.066, 10.144], [3.029, 1.208, 6.629], [0.9, 9.016, 11.323], [9.565, 8.445, 14.142], [0.565, 0.842, 13.99], [4.945, 10.084, 12.211], [7.755, 9.486, 5.431], [6.931, 1.698, 5.207], [4.074, 2.576, 12.528], [10.693, 6.4, 16.25], [6.109, 5.636, 7.839], [7.339, 0.576, 7.567], [1.274, 0.677, 12.536], [2.779, 5.827, 8.445], [5.842, 5.8, 6.252], [6.678, 1.872, 8.334], [9.803, 2.257, 8.012], [6.895, 0.259, 6.009], [3.737, 9.503, 9.707], [9.945, 1.981, 13.922], [1.739, 4.236, 11.498], [10.271, 7.116, 8.224], [10.006, 3.238, 6.693], [2.797, 2.994, 11.617], [5.344, 3.028, 11.641], [5.298, 10.439, 6.011], [6.838, 4.459, 10.08], [6.795, 3.158, 11.001], [10.113, 4.796, 7.139], [2.876, 5.554, 6.845], [8.895, 7.682, 8.882], [7.052, 1.912, 9.905], [0.543, 3.637, 10.434], [5.022, 9.923, 10.578], [10.058, 8.082, 11.283], [1.657, 1.01, 15.18], [8.03, 8.326, 7.678], [2.635, 5.564, 10.971], [1.516, 6.285, 6.26], [4.145, 0.936, 12.69], [1.261, 0.077, 11.041], [4.183, 9.732, 8.177], [7.968, 3.061, 12.034], [0.881, 2.665, 6.044], [4.234, 6.1, 6.121], [9.26, 8.76, 10.007], [4.175, 8.771, 12.749], [3.151, 8.005, 9.888], [3.405, 6.404, 9.825], [3.01, 3.944, 6.651], [10.464, 6.344, 6.8], [6.355, 4.455, 5.437], [4.367, 0.51, 7.214], [10.414, 9.838, 14.463], [0.182, 1.019, 10.196], [6.437, 5.825, 9.386], [2.219, 2.569, 6.963], [7.271, 3.165, 5.851], [0.396, 2.417, 9.327], [5.034, 6.317, 10.049], [9.401, 7.14, 5.794], [5.075, 1.674, 8.117], [6.236, 8.761, 18.282], [9.989, 9.89, 22.923], [7.028, 5.724, 14.473], [0.741, 9.769, 18.779], [6.489, 8.427, 21.53], [9.993, 1.103, 18.954], [2.989, 0.65, 21.343], [2.99, 3.175, 21.532], [8.24, 0.684, 23.299], [7.554, 5.508, 16.317], [5.69, 6.422, 17.073], [10.009, 3.146, 18.395], [8.238, 7.308, 21.82], [4.738, 5.934, 23.291], [9.529, 5.209, 15.731], [2.856, 3.15, 18.829], [2.99, 9.892, 22.925], [4.74, 8.742, 23.351], [9.987, 0.644, 21.34], [6.601, 10.432, 19.348], [2.696, 8.966, 15.61], [10.109, 0.766, 17.008], [1.711, 5.837, 15.948], [8.445, 7.181, 19.79], [6.603, 3.047, 18.594], [4.74, 0.684, 23.295], [2.99, 8.425, 21.532], [4.759, 6.952, 19.791], [6.49, 5.901, 21.338], [2.877, 6.368, 19.248], [4.739, 2.059, 21.824], [9.989, 3.17, 21.535], [6.49, 4.643, 22.92], [8.236, 3.494, 23.35], [4.738, 7.31, 21.822], [1.268, 9.95, 16.619], [8.238, 8.742, 23.347], [4.316, 8.135, 16.526], [2.782, 2.938, 16.914], [1.241, 3.491, 23.35], [8.655, 9.857, 18.951], [6.49, 9.893, 22.923], [9.991, 8.421, 21.532], [1.237, 5.932, 23.3], [9.9, 8.126, 18.693], [10.441, 6.064, 17.775], [9.993, 5.894, 21.339], [2.811, 10.044, 19.387], [2.984, 5.898, 21.341], [4.74, 3.493, 23.35], [1.514, 4.578, 19.487], [9.985, 4.88, 19.285], [1.239, 7.305, 21.825], [4.27, 6.868, 14.952], [6.627, 6.892, 18.855], [4.684, 10.172, 19.751], [1.24, 8.741, 23.351], [8.239, 5.935, 23.291], [6.452, 1.153, 17.798], [2.989, 4.642, 22.923], [8.238, 2.057, 21.825], [7.765, 4.788, 18.787], [3.742, 4.934, 18.25], [1.24, 2.056, 21.824], [6.489, 3.176, 21.529], [3.07, 8.189, 18.268], [5.512, 9.352, 15.613], [1.456, 1.701, 19.638], [6.492, 0.65, 21.343], [9.99, 4.642, 22.924], [1.237, 0.682, 23.295], [10.649, 8.145, 16.756], [2.265, 7.187, 13.59], [10.461, 7.144, 14.498], [8.071, 1.901, 19.686], [4.1, 4.7, 15.875], [7.754, 9.882, 16.528], [8.134, 8.442, 14.812], [6.408, 3.774, 16.736], [4.08, 0.971, 15.491], [1.046, 7.291, 19.758], [8.146, 7.205, 17.334], [0.461, 3.156, 16.031], [4.786, 2.687, 19.519], [6.464, 10.123, 12.745], [9.345, 4.833, 13.045], [6.139, 7.799, 13.761], [8.486, 0.734, 12.055], [2.884, 0.308, 17.606]]}, "run_times": ["melt and quench of 2 cells with the learned potential PET-MAD, 64 runs (161 atoms): 2,054 to 5,359 s each on 4 vCPUs (AMD EPYC, Intel Xeon).", "r²SCAN relaxation, 128 runs (161 atoms): 134 to 1,491 s each on 16 vCPUs (AMD EPYC, Intel Xeon).", "HSE06 single point, 4 runs (161 atoms): 350 to 534 s each on 16 vCPUs (AMD EPYC)."]}